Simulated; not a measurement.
{"formula": "CsKGeTeS2", "space_group": "C2/m", "property": "refractive index and optical absorption", "method": {"name": "r²SCAN+rVV10 by independent particles, moved to HSE06's gap, without excitons, local fields, phonons or spin–orbit coupling", "program": "dft", "known_error": "In our tests on 54 crystals with direct gaps over 1.2 eV, it missed the refractive index measured below the gap by 3% on average, while Abbe numbers were about a quarter too high, and absorption near the edge was often only half the measured."}, "notes": ["If p, d or f levels of Te form a band edge, spin–orbit coupling mixes them, which can brighten a weak or forbidden transition, though not one that parity forbids, and can shrink the spread between polarisations.", "The onsets share the error of HSE06's gap. In our tests on 150 semiconductors to which it gave 1 to 4 eV, HSE06 missed the measured gap by 0.3 eV on average, and was up to about 1 eV too narrow in ionic ones.", "Coordinates of k are in the reciprocal axes of the conventional cell.", "The remaining notes are on the crystal's structure and ground state.", "The gap in r²SCAN+rVV10 is typically 20 to 30% too narrow, by our tests."], "caution": "Some of these results are doubtful; see the notes after them.", "structure": {"cell": {"a": 13.898, "b": 7.081, "c": 10.342, "beta": 127.25}, "sites": [["Cs", "4i", 0.2282, 0, 0.8546], ["K", "4i", 0.4258, 0, 0.6261], ["Ge", "4i", 0.1203, 0, 0.1821], ["Te", "4i", 0.1104, 0, 0.4174], ["S", "4g", 0, 0.2365, 0], ["S", "4i", 0.2986, 0, 0.2412]], "relaxed_in": "r²SCAN+rVV10", "starting_structure": "a calculated one from the Open Quantum Materials Database"}, "values": {"refractive_index_at_long_wavelengths": 2.08, "electronic_permittivity": 4.34, "refractive_index_at_589_nm": 2.19, "refractive_index_at_589_nm_by_polarisation": {"along b": 2.02, "perpendicular to the bc plane": 2.18, "along c": 2.36}, "birefringence_at_long_wavelengths": 0.254, "birefringence_at_589_nm": 0.34, "abbe_number": null, "onset_of_direct_absorption_at_1_per_μm_eV": 2.78, "onset_above_band_gap_eV": 0.39, "onset_of_direct_absorption_at_10_per_μm_eV": 3.68, "direct_absorption_at_589_nm_per_μm": 0, "efficiency_of_an_ideal_solar_cell_0.5_μm_thick_by_direct_absorption_percent": 6.3}, "ground_state": {"method": "r²SCAN+rVV10", "program": "dft", "energy_above_hull_meV_per_atom": 13, "magnetic_order": "none"}, "notes_on_the_results": {"notes": ["Every transition is moved up by 0.62 eV, which makes the least direct gap 2.64 eV, as in HSE06. The band gap in HSE06 is 2.39 eV, and without phonons nothing is absorbed between the two.", "The transition across r²SCAN+rVV10's least direct gap, at a point near k = (1, 0, −0.33), is forbidden or nearly so: its Kane energy 2|p|²/m is under 0.01 eV. The first transition at that point whose mean Kane energy is 1 eV or more lies 2.51 eV higher.", "Some polarisation reaches 1 per μm at 2.77 eV, and at 3.00 eV all of them do, a spread of 0.23 eV. The first polarisation lies at 8° from c and the last along b, 90° apart.", "Up to 10 eV, the mean ε₂, smoothed by 0.1 eV, has peaks of 3.1 at 4.4 eV and 8.5 at 6.9 eV.", "The mean index rises by 0.1087 from 656 to 486 nm, for an Abbe number of 11.0, which doesn't count, since the crystal absorbs at or near those wavelengths.", "Sunlight (AM1.5G) offers 7.6 mA/cm² above the band gap of 2.39 eV, of which a film 500 nm thick on a mirror, with no reflection at its front, absorbs 3.3 by direct transitions. With only the radiative loss of a perfect absorber with that gap, a film's efficiency would be 6.3%.", "Spin–orbit coupling, which is left out, narrows the least direct gap by 0.18 eV, and may move the onsets by as much."]}, "run_times": {"this_property": ["HSE06 single point with band energies (12 atoms, 30 k-points, bands at 7 k-points): 31 s on 16 vCPUs (Intel Xeon).", "r²SCAN+rVV10 single point with independent-particle optics (12 atoms, 45 k-points, 130 bands, k·p interpolation between the k-points): 3.3 min on 4 vCPUs (Intel Xeon).", "r²SCAN+rVV10 single point with independent-particle optics (12 atoms, 45 k-points, 1 k-point for the optics, 25 empty bands): 47 s on 4 vCPUs (Intel Xeon).", "Together these used 24 vCPU-minutes."]}}